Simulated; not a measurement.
{"formula": "Ag3TiSe4", "space_group": "P-43m", "property": "optical response and colour of a metal", "method": {"name": "r²SCAN+rVV10", "program": "dft", "known_error": "In our tests on 21 metals, its reflectance near 633 nm missed the measured one by 4 percentage points in the median, but by 19 to 28 in copper, TiN and AuAl₂, and in an earlier test by 38 in VN."}, "notes": ["The spectrum is that of independent particles, without local fields or spin–orbit coupling. The free electrons' damping isn't calculated, but taken as 0.1 eV. The transitions between bands are smeared by 0.1 eV, and their lifetimes, which would smooth peaks and dips, are left out.", "A reflectance is a flat surface's at normal incidence, and the colour is that of its mirror reflection in daylight. They and ε are means over polarisations. The film is free-standing and has that mean ε, and the sunlight is AM1.5G. The sphere is far smaller than the wavelength, and a value for a range is a mean over photon energy. The dip is the lowest clear local minimum from 390 to 750 nm, and its place is only rough.", "r²SCAN+rVV10 puts the filled d bands of Ag too high, so any transitions from them begin too low, in a true metal by some tenths of an eV.", "The lowest plasmon is taken as the first energy at which ε₁ rises through zero with an ε₂ under 2, or under 5 if that zero is sharp. The strongest peak of energy loss can lie far higher."], "values": {"unscreened_plasma_energy_of_free_electrons_eV": 2.05, "lowest_plasmon_eV": 0.86, "interband_onset_eV": null, "width_of_clear_window_above_plasmon_eV": 0.35, "reflectance_percent": {"450 nm": 25, "550 nm": 21, "633 nm": 15, "650 nm": 14}, "permittivity_at_633_nm": {"ε1": 5.1, "ε2": 0.45}, "dip_in_reflectance": {"wavelength_nm": 440, "reflectance_percent": 24}, "interband_ε2": {"0.5 eV": 4.3, "0.75 eV": 0.48, "1 eV": 0.0, "1.25 eV": 1.6, "1.5 eV": 2.6, "2 eV": 0.26, "3 eV": 7.9, "5 eV": 3.0}, "colour_CIELAB": {"L*": 53, "a*": -8, "b*": -10, "C*": 13}, "sunlight_absorbed_by_an_opaque_piece_percent": 77, "daylight_through_a_10_nm_film_percent": 83, "absorption_of_a_small_sphere_in_water_um2_per_um3": {"400 to 700 nm": 5.7, "700 to 1350 nm": 3.9}, "mean_interband_ε2_from_800_to_2500_nm": 1.5}, "structure": {"cell": {"a": 6.148}, "sites": [["Ag", "3c", 0, 0.5, 0.5], ["Ti", "1b", 0.5, 0.5, 0.5], ["Se", "4e", 0.2712, 0.2712, 0.2712]], "relaxed_in": "r²SCAN+rVV10", "starting_structure": "a calculated one, made by putting other elements into a structure from the Materials Project or the Crystallography Open Database and relaxing it with the learned potential PET-OMat"}, "ground_state": {"method": "r²SCAN+rVV10", "program": "dft", "energy_above_hull_meV_per_atom": 106, "magnetic_order": "none"}, "notes_on_the_results": {"notes": ["With the transitions between bands, the lowest plasmon lies at 0.86 eV, where the mean ε₁ rises through zero and ε₂, with the free electrons' part, is 0.68.", "Up to 8 eV, the mean ε₂ of the transitions between bands has 5 peaks, of which the lowest in energy and the most prominent are 3.4 at 1.4 eV, 8.4 at 3.0 eV, 8.0 at 4.4 eV and 5.9 at 7.5 eV. It is already over 1 at 0.3 eV, the lowest energy that is looked at, so no onset is given. But it falls under 1 higher up. Counting only energies below 5 eV, it stays there longest from 1.83 eV, and that stretch ends at 2.40 eV. It stays under 1 from the plasmon up to 1.21 eV, which is a clear window of 0.35 eV.", "Between 0.5 and 5 eV, a small sphere of it in water absorbs with its most prominent peak at 0.74 eV, where its cross-section for each volume is 48 μm² per μm³ and ε is −3.3 + 1.6i. The sphere's plasmon needs ε₁ near −3.5 and a small ε₂."]}, "run_times": {"this_property": ["r²SCAN+rVV10 single point with independent-particle optics (8 atoms, 256 k-points, 69 empty bands): 7.5 min on 4 vCPUs (AMD EPYC)."]}}